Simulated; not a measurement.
{"formula": "Ti2MoNi", "space_group": "P4/mmm", "property": "Bader charges", "method": {"name": "r²SCAN, with Bader's analysis of the density", "program": "our DFT code", "known_error": "In our tests on over 100 crystals, our DFT code's and VASP's mean charges of an element differed by 0.01 e in the median, and by about 0.3 e at most, in perchlorates, where our DFT code's match a calculation with all the electrons."}, "notes": ["A Bader charge is not an oxidation state: in a salt it's usually smaller, and in an alloy it also counts how the atoms share the space.", "Our own script averages the atoms' charges, and gives any maximum of the density on a bond between two like atoms of a non-metal or metalloid to those atoms.", "Electrons between the atoms, as in an electride, count as an atom's unless the density has a maximum there."], "structure": {"cell": {"a": 4.296, "c": 3.134}, "sites": [["Ti", "2e", 0, 0.5, 0.5], ["Mo", "1a", 0, 0, 0], ["Ni", "1c", 0.5, 0.5, 0]], "relaxed_in": "r²SCAN", "starting_structure": "a calculated one from the Open Quantum Materials Database"}, "values": {"mean_charges_e": {"Ti": 1.2, "Mo": -1.08, "Ni": -1.31}, "mean_basin_volumes_Å3": {"Ti": 10.2, "Mo": 20.1, "Ni": 17.3}}, "ground_state": {"method": "r²SCAN", "program": "our DFT code", "energy_above_hull_meV_per_atom": 21, "magnetic_order": "none"}, "notes_on_the_results": {"notes": ["The remaining notes are on the crystal's structure and ground state.", "The crystal lies 21 meV per atom above another structure of this formula, one from the Materials Project in space group Fm-3m."]}, "run_times": {"this_property": ["Our DFT code, r²SCAN single point with Bader charges (4 atoms, 3,630 k-points): 28 s on 4 vCPUs (Intel Xeon)."]}}